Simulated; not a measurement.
{"formula": "AgMg2GaS4", "space_group": "I-42m", "property": "point defect", "of": {"defect": "Ga vacancy"}, "method": {"name": "HSE06 supercell at one k-point, with the atoms held where r²SCAN left them after a search in PBEsol, and corrected for its size", "program": "VASP 6.6.1, with our DFT code for the band gap and the permittivities, and pydefect 0.10.1 for the correction", "known_error": "This sort of defect wasn't checked systematically, but donors' levels deeper than 0.1 eV were 0.3 eV from measured ones on average, and anion vacancies' 0.5 eV; it binds localised holes less deeply than our study in r²SCAN, by up to 2 eV in the widest gaps."}, "notes": ["Only the nearest neighbours are listed, so longer bonds may be left out.", "The remaining notes are on the crystal's structure and ground state.", "r²SCAN puts Cu's and Ag's filled d levels too high, so such a compound's gap is typically 0.6 to 1.1 eV too narrow, and can close."], "caution": "Some of these results are doubtful; see the notes after them.", "structure": {"cell": {"a": 5.737, "c": 10.749}, "sites": [["Ag", "2a", 0, 0, 0], ["Mg", "4d", 0, 0.5, 0.25], ["Ga", "2b", 0, 0, 0.5], ["S", "8i", 0.2285, 0.2285, 0.3763]], "relaxed_in": "r²SCAN", "starting_structure": "a calculated one from the Alexandria database"}, "values": {"host_band_gap_eV": 3.27, "stable_charges": null, "transition_levels": [{"charges": "+3/+2", "above_valence_band_eV": 0.26, "below_conduction_band_eV": 3.01}, {"charges": "+2/+1", "above_valence_band_eV": 0.44, "below_conduction_band_eV": 2.82}, {"charges": "+1/0", "above_valence_band_eV": 1.05, "below_conduction_band_eV": 2.22}, {"charges": "0/-1", "above_valence_band_eV": 1.4, "below_conduction_band_eV": 1.87}, {"charges": "-1/-3", "above_valence_band_eV": null, "below_conduction_band_eV": null}]}, "ground_state": {"method": "r²SCAN", "program": "our DFT code", "energy_above_hull_meV_per_atom": 12, "magnetic_order": "none"}, "notes_on_the_results": {"notes": ["Charges from +3 to −3 were calculated, in a supercell of 48 atoms whose images lie 10.5 Å apart. There, at one mean-value k-point, away from Γ, VASP relaxed 39 defect structures with PBEsol, and then, with r²SCAN, the best at each charge that the defect held. A relaxation stops, often at its first step in the second functional, once it is predicted to gain under 4 meV more in the first or 8 meV in the second, and that gain is counted. One that runs out of steps may have up to 50 meV left. The size correction (after Kumagai and Oba) uses a static permittivity of 7.3.", "VASP then ran HSE06 on eight of the defect's structures and on the perfect cell, with the atoms held. Those are the states that were stable in r²SCAN or might become so, and the hybrid hasn't tested any other charge. The valence-band top is the perfect cell's highest level, moved by r²SCAN's step from its k-point to the true top, and the gap of 3.3 eV is HSE06's by our DFT code.", "A hybrid can put a charge's structures and spins in another order than r²SCAN does, and tends to favour bonds between anions. So any other one that r²SCAN had relaxed was to be repeated too, if by r²SCAN's differences of energy it would come within 0.2 eV of being stable in HSE06, or within 0.8 eV where it has more such bonds than r²SCAN's choice. That added three runs, at a charge of +2, +1 and 0, but none of them changes the stable states.", "The level (+3/+2) lies 0.26 eV above the valence-band top and 3.01 eV below the conduction-band bottom. (+2/+1) lies 0.44 eV above the valence-band top and 2.82 eV below the conduction-band bottom. (+1/0) lies 1.05 eV above the valence-band top and 2.22 eV below the conduction-band bottom. (0/−1) lies 1.40 eV above the valence-band top and 1.87 eV below the conduction-band bottom.", "At a charge of −3, its 4 nearest S (at first 2.28 Å away) move by under 0.05 Å on average. At a charge of −1, its 4 nearest S (at first 2.28 Å away) move by up to 0.4 Å inwards, and two S have formed a bond of 2.10 Å. At a charge of 0, with one unpaired electron and 69% of the atoms' spin on two S, its 4 nearest S (at first 2.28 Å away) move by up to 0.5 Å inwards, and two S have formed a bond of 2.11 Å. At a charge of +1, one S atom nearby moves 2.0 Å, into the empty site, and then has 2 S at 2.08 to 2.11 Å. At a charge of +2, with one unpaired electron and 81% of the atoms' spin on two S, one S atom nearby moves 2.2 Å, into the empty site, and then has 2 S at 2.08 Å.", "At a charge of −1 or above, the vacancy's holes can bond the anions around it in many ways. So further starting structures brought those anions together, or moved one towards the empty site. The most promising new structures, if any, were also relaxed in r²SCAN, and count where it finds them clearly lower. A still lower one isn't ruled out. That near the valence-band top, and at so high a charge, (+3/+2) may not lie in the gap at all, given the error of the correction for the cell's size.", "The study in r²SCAN has these doubts, which the hybrid hasn't tested. With the Fermi level at the conduction-band bottom, Mg on Ga's site and a distant vacancy of Mg together may cost less, so there this vacancy may turn into such a pair.", "The charge +2 is stable by only 0.09 eV, which is within this method's error, so it may not be stable at all. In the study in r²SCAN, the last hole at a charge of +3 is bound hardly more deeply, if at all, than one that traps itself in the perfect crystal, which gains perhaps 0.17 eV with its self-interaction avoided. So it may belong or pass to the host, and that charge may not be stable. HSE06 often makes so wide a gap too narrow, by a few tenths of an eV or, in the widest, by over 2 eV, so levels may lie further from one edge or both than is given, and one just inside the true gap may be missed.", "Separate calculations, on this crystal or similar ones, suggest that, at a charge of −2 or −3, the vacancy may have a lower structure than this search found, in which an atom of another element has left its own site for the empty one. So the values that this is estimated to change most aren't given, and others may be off by some tenths of an eV. The other values and notes are for the structures that were found, which may persist behind a barrier that wasn't calculated."]}, "run_times": {"this_property": ["Our DFT code, r²SCAN single point (8 atoms, 75 k-points): 8 s on 4 vCPUs (Intel Xeon Platinum 8488C).", "Our DFT code, HSE06 single point with band energies (8 atoms, 75 k-points, bands at 1 k-point): 30 s on 16 vCPUs (AMD EPYC).", "Our DFT code, r²SCAN single point with band energies (8 atoms, 5×5×5 k-mesh, bands at 4 k-points): 5 s on 4 vCPUs (Intel Xeon 6975P-C).", "Our DFT code, r²SCAN DFPT Γ-point phonons, permittivity and Born charges with their ground state (8 atoms, 5×5×5 k-mesh, further k-points of its own for the field's response): 43 s on 4 vCPUs (AMD EPYC 9R45).", "pydefect, finite-size charge corrections, 59 runs: 2 to 5 s each on 4 vCPUs, summing to 2.4 min.", "Its runs, timed or not, include those on the perfect crystal, and the semilocal search for the defect's structures."]}}